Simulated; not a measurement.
{"formula": "HfTiSi2", "space_group": "Pmc2_1", "property": "Bader charges", "method": {"name": "r²SCAN, with Bader's analysis of the density", "program": "our DFT code", "known_error": "In our tests on over 100 crystals, our DFT code's and VASP's mean charges of an element differed by 0.01 e in the median, and by about 0.3 e at most, in perchlorates, where our DFT code's match a calculation with all the electrons."}, "notes": ["Sites are numbered by element in the order of the structure's list, and are given only where an element's atoms differ by 0.05 e or more.", "A Bader charge is not an oxidation state: in a salt it's usually smaller, and in an alloy it also counts how the atoms share the space.", "Our own script averages the atoms' charges, and gives any maximum of the density on a bond between two like atoms of a non-metal or metalloid to those atoms.", "Electrons between the atoms, as in an electride, count as an atom's unless the density has a maximum there.", "The values leave out spin–orbit coupling."], "values": {"mean_charges_e": {"Hf": 1.35, "Ti": 1.26, "Si": -1.31}, "charges_of_unlike_sites_e": {"Si1": -1.26, "Si2": -1.36}, "mean_basin_volumes_Å3": {"Hf": 14.3, "Ti": 11.1, "Si": 19.2}}, "structure": {"cell": {"a": 3.703, "b": 5.122, "c": 6.718}, "sites": [["Hf", "2a", 0, 0.1218, 0], ["Ti", "2b", 0.5, 0.3747, 0.3514], ["Si", "2a", 0, 0.3958, 0.6314], ["Si", "2b", 0.5, 0.1144, 0.7179]], "relaxed_in": "r²SCAN", "starting_structure": "a calculated one from the Alexandria database"}, "ground_state": {"method": "r²SCAN", "program": "our DFT code", "energy_above_hull_meV_per_atom": 29, "magnetic_order": "none"}, "notes_on_the_results": {"notes": ["The remaining notes are on the crystal's structure and ground state.", "Another structure of this formula, one from OQMD in space group Pmn2_1, lies 17 meV per atom below the crystal."]}, "run_times": {"this_property": ["Our DFT code, r²SCAN single point with Bader charges (8 atoms, 700 k-points): 74 s on 4 vCPUs (Intel Xeon)."]}}